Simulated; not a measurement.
{"formula": "V4GeSiN2", "space_group": "P-6m2", "property": "electric field gradients and quadrupole couplings", "method": {"name": "r²SCAN", "program": "dft", "known_error": "In our tests on 74 crystals, none a known magnet or with a U, 83 quadrupole couplings lay typically 10% from the measured ones, but small ones can be far off, and in four salts with nearly degenerate d orbitals Fe's Mössbauer splittings were mostly 1.6 to 3 times too large."}, "notes": ["The gradients are for atoms at rest. Vzz is the tensor's principal value of largest size. A coupling is the size of eQVzz/h, for the isotope's tabulated quadrupole moment Q (Stone, IAEA, INDC(NDS)-0833, 2021). A site's number counts its element's sites in the structure's order.", "The gradients are those of the magnetic state, whose order, uneven filling of the orbitals or slight distortion can give a site a gradient or an asymmetry that the structure's symmetry forbids. Where it makes a site's atoms differ, the largest is given. An NQR line leaves out the hyperfine field of that order, which would split it.", "The remaining notes are on the crystal's structure and ground state.", "r²SCAN can give a metal moments that are too large, or that the real one lacks, and can choose the wrong order."], "caution": "Some of these results are doubtful; see the notes after them.", "structure": {"cell": {"a": 2.963, "c": 12.178}, "sites": [["V", "2g", 0, 0, 0.3406], ["V", "2h", "1/3", "2/3", 0.1663], ["Ge", "1a", 0, 0, 0], ["Si", "1d", "1/3", "2/3", 0.5], ["N", "2i", "2/3", "1/3", 0.2523]], "relaxed_in": "r²SCAN", "starting_structure": "a calculated one from the Open Quantum Materials Database"}, "values": {"sites": {"V1": {"Vzz_1e21_V_per_m2": -1.76, "asymmetry": 0.0, "Vzz_axis": "along c", "isotope": "51V", "quadrupole_coupling_size_MHz": 2.22, "highest_NQR_line_MHz": 0.475}, "V2": {"Vzz_1e21_V_per_m2": -1.22, "asymmetry": 0.0, "Vzz_axis": "along c", "isotope": "51V", "quadrupole_coupling_size_MHz": 1.54, "highest_NQR_line_MHz": 0.33}, "Ge": {"Vzz_1e21_V_per_m2": -19.2, "asymmetry": 0.0, "isotope": "73Ge", "quadrupole_coupling_size_MHz": 91.1, "highest_NQR_line_MHz": 15.2}, "Si": {"Vzz_1e21_V_per_m2": -7.49, "asymmetry": 0.0}, "N": {"Vzz_1e21_V_per_m2": 0.18, "asymmetry": 0.0, "isotope": "14N", "quadrupole_coupling_size_MHz": 0.091, "highest_NQR_line_MHz": 0.068}}}, "ground_state": {"method": "r²SCAN", "program": "dft", "energy_above_hull_meV_per_atom": 111, "magnetic_order": "ferrimagnetic"}, "notes_on_the_results": {"notes": ["By Löwdin's projections, V1's d orbitals hold 3.93 electrons, and dxy + dx²−y² − (dxz + dyz)/2 − dz² is −0.17, with z along the axis of Vzz; V2's d orbitals hold 3.91 electrons, and dxy + dx²−y² − (dxz + dyz)/2 − dz² is −0.14, with z along the axis of Vzz. These counts move charge from anions to cations, so they compare only between sites with like neighbours, and to about 0.03 electron. A positive imbalance makes Vzz more positive, but uneven p orbitals, which aren't counted, often outweigh it.", "At Ge, Si and N, a coarser mesh of k-points may change the gradient by up to a quarter, or by 0.04 × 10²¹ V/m² where it is small."]}, "run_times": {"this_property": ["r²SCAN single point with electric field gradients, 2 runs (8 atoms, spin-polarised): 38 s (2,646 k-points) and 57 s (5,488 k-points) on 16 vCPUs (AMD EPYC).", "r²SCAN single point (8 atoms, 1,296 k-points, spin-polarised): 94 s on 4 vCPUs (AMD EPYC).", "Together these used 32 vCPU-minutes."]}}